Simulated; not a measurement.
{"formula": "YFeIrO6", "space_group": "P-31c", "property": "band gap and magnetic moments under pressure", "method": {"name": "r²SCAN+U (U = 2.5 eV on Fe), from cells of slightly less and more volume with the shape and atoms relaxed, at 0 K", "program": "dft", "known_error": "In our tests of r²SCAN on nine mostly stiff crystals without moments, the gap's dE/d ln V was on average 1.0 eV from the measured one and its dE/dP 7 meV per GPa, though a soft crystal's error per GPa can be many times that, and those tests say nothing of a magnet's slopes."}, "notes": ["The slopes leave out spin–orbit coupling, which can change them.", "The remaining notes are on the crystal's structure and ground state.", "The magnetic orders were compared without spin–orbit coupling, which is strong on Ir, and can change which is lowest.", "r²SCAN+U can choose the wrong magnetic order, or give one to a crystal that really has none."], "caution": "Some of these results are doubtful; see the notes after them.", "structure": {"cell": {"a": 5.292, "c": 8.571}, "sites": [["Y", "2c", "1/3", "2/3", 0.25], ["Fe", "2b", 0, 0, 0], ["Ir", "2d", "2/3", "1/3", 0.25], ["O", "12i", 0.0434, 0.353, 0.6228]], "relaxed_in": "r²SCAN+U (U = 2.5 eV on Fe)", "starting_structure": "a calculated one from the Alexandria database"}, "values": {"gap_slope_with_pressure_meV_per_GPa": -7.4, "gap_slope_with_log_volume_eV": 1.21, "least_direct_gap_slope_with_log_volume_eV": 0.84, "log_moment_slope_with_log_volume": 0.21, "hydrostatic_bulk_modulus_GPa": 164}, "ground_state": {"method": "r²SCAN+U", "program": "dft", "energy_above_hull_meV_per_atom": 168, "band_gap_eV": 0.21, "band_gap_with_spin_orbit_eV": 0.17, "magnetic_order": "ferrimagnetic"}, "notes_on_the_results": {"notes": ["With 1% less and more volume (steps of 0.01 in ln V), and the shape and atoms relaxed, in the same magnetic order, the pressure changes by +1.68 and −1.61 GPa, which is a bulk modulus of 164 GPa. Each 1% of volume changes a by 0.21% and c by 0.59%.", "The r²SCAN+U gap changes by −12 meV when squeezed and by +12 meV when stretched, so dE/d ln V is 1.21 eV and dE/dP is −7.4 meV per GPa.", "The least direct gap changes by −9 meV when squeezed and by +8 meV when stretched, so its dE/d ln V is 0.84 eV and its dE/dP is −5.1 meV per GPa.", "The integral of the spin density's size, which is 0.75 μB per atom, changes by −0.22% when squeezed and by +0.20% when stretched, so d ln m/d ln V is 0.21. The net moment doesn't change.", "A slope of under 1 eV in the volume is within the method's error, so even its sign is unsure.", "The remaining notes are on the crystal's structure and ground state.", "The crystal has moments on Ir, which has no U, and in our tests on such compounds so narrow a gap in r²SCAN+U was typically a seventh of HSE06's."]}, "run_times": {"this_property": ["r²SCAN+U relaxation in a fixed cell, 5 runs (18 atoms, 245 k-points, spin-polarised): from 8 s (1 step) to 32 s (2 steps) on 16 vCPUs, summing to 96 s.", "r²SCAN+U single point with band energies, 3 runs (18 atoms, 245 k-points, bands at 94 k-points, spin-polarised): 16 to 20 s each on 16 vCPUs (AMD EPYC), summing to 55 s.", "Together these used 40 vCPU-minutes."]}}